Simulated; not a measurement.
{"formula": "Sm(IO3)3", "space_group": "P2_1/c", "property": "point defect", "of": {"defect": "Ca on Sm's site"}, "method": {"name": "r²SCAN supercell at one k-point, searched from several starting structures in PBEsol, relaxed in VASP, given its energies by single points in our DFT code, corrected for its size, and set against HSE06's band edges", "program": "VASP 6.6.1 for the supercells' structures, with our DFT code for their energies, our DFT code for the band edges and the permittivity, and pydefect 0.10.1 for the correction", "known_error": "Twenty-four acceptors' levels were 0.26 eV from measured ones on average, and mostly too deep, and localised holes were up to 0.8 eV too deep; formation energies were 0.5 eV off for Schottky and Frenkel pairs, nearly all in halides, and a like calculation of neutral oxygen vacancies was 0.8 eV off. All those tests but the oxygen vacancies' had VASP's energies for the supercells, and not our DFT code's. The cells weren't relaxed again in our DFT code, which would usually change the energies only slightly. A capture's relaxation and emission peak are more sensitive to that."}, "notes": ["Charges from +1 to −1 were calculated, in a supercell of 104 atoms whose images lie 11.2 Å apart. There, at one mean-value k-point, away from Γ, VASP relaxed ten defect structures with PBEsol, and then, with r²SCAN, the best at each charge that the defect held. A relaxation stops, often at its first step in the second functional, once it is predicted to gain under 4 meV more in the first or 8 meV in the second, and that gain is counted. One that runs out of steps may have up to 50 meV left. The size correction (after Kumagai and Oba) uses a static permittivity of 7.9 to 9.7 by axis.", "This Ca has no valence electron left to give once the defect's charge is −1, so at +1 the further holes are on the host's atoms. Only the nearest neighbours are listed, so longer bonds may be left out. HSE06 often makes so wide a gap too narrow, by a few tenths of an eV or, in the widest, by over 2 eV, so levels may lie further from one edge or both than is given, and one just inside the true gap may be missed. The edges' error also passes into the formation energies of charged states, and of those with a shallow or localised carrier.", "The remaining notes are on the crystal's structure and ground state.", "Sm is calculated as trivalent, with its 4f electrons held in the core, so their moment and levels are left out. Its PAW file is pslibrary's, regenerated with an added f projector that was set by agreement with VASP.", "Sm's empty 4f level may really lie below the conduction band, and narrow the gap.", "The gap in r²SCAN is usually too narrow, unless a real 4f level lies inside it.", "The ground state's values with spin–orbit coupling are our DFT code's without it, plus the changes that VASP finds in r²SCAN, since our DFT code can't add it with our PAW files that hold 4f electrons in the core."], "caution": "Some of these results are doubtful; see the notes after them.", "structure": {"cell": {"a": 7.205, "b": 8.596, "c": 13.499, "beta": 99.6}, "sites": [["Sm", "4e", 0.1736, 0.2433, 0.1444], ["I", "4e", 0.1692, 0.7061, 0.112], ["I", "4e", 0.2681, 0.0223, 0.8904], ["I", "4e", 0.3282, 0.544, 0.8578], ["O", "4e", 0.0224, 0.5232, 0.3873], ["O", "4e", 0.0283, 0.1691, 0.4864], ["O", "4e", 0.1478, 0.6919, 0.825], ["O", "4e", 0.1586, 0.5274, 0.1824], ["O", "4e", 0.233, 0.2086, 0.8256], ["O", "4e", 0.3207, 0.0792, 0.0205], ["O", "4e", 0.338, 0.0285, 0.2327], ["O", "4e", 0.3627, 0.6641, 0.0466], ["O", "4e", 0.4745, 0.1727, 0.6354]], "relaxed_in": "r²SCAN", "starting_structure": "a calculated one from the Materials Project"}, "values": {"host_band_gap_eV": 4.99, "stable_charges": [1, 0, -1], "transition_levels": [{"charges": "+1/0", "above_valence_band_eV": null, "below_conduction_band_eV": null}, {"charges": "0/-1", "above_valence_band_eV": 1.09, "below_conduction_band_eV": 3.9, "kind": "hole localised at the defect"}], "formation_energy_with_fermi_level_at_valence_band_top_eV": {"+1": 1.51, "0": 1.78, "-1": 2.87}, "formation_energy_with_fermi_level_in_mid_gap_eV": 0.37, "growth_for_these_energies": {"chemical_potentials_from_elements_at_0_K_eV": {"Ca": -7.62, "Sm": -9.99}, "in_equilibrium_with": ["I₂ gas at 1000 K and 1 bar", "solid Sm₃IO₈ (structure by analogy)", "solid Ca(IO₃)₂ from the Materials Project"]}, "unpaired_electrons_outside_4f_shells": {"+1": 0, "0": 1, "-1": 0}, "capture_of_a_carrier": {"charge_before": 0, "captures": "electron", "zero_phonon_line_eV": 3.9, "relaxation_energy_eV": 1.27, "mean_phonon_energy_meV": 49, "huang_rhys_factor": 25.6, "classical_barrier_to_nonradiative_capture_eV": 1.37, "emission_peak_if_radiative_eV": 2.64, "emission_width_at_300_K_eV": 0.68}}, "ground_state": {"method": "r²SCAN", "program": "our DFT code", "energy_above_hull_meV_per_atom": 6, "magnetic_order_without_4f_moments": "none"}, "notes_on_the_results": {"notes": ["Aligned by the mean electrostatic potential, HSE06's valence-band top lies 0.60 eV below r²SCAN's, and its conduction-band bottom 0.37 eV above r²SCAN's, whose gap is 4.03 eV with the supercell's settings. These values leave out spin–orbit coupling, which narrows the ground state's gap by 0.04 eV. The 4f electrons of Sm are held in the core, so any band edge, level or trapping that they would bring is left out. Unless it is said below, a deep level stays put while those edges move, so its depth changes by that edge's shift.", "The formation energies and levels are from single points in our DFT code with r²SCAN, at the same k-point, on the structures that VASP relaxed: the perfect cell's and the defect's at charges of +1, 0 and −1, and also as the trapped hole distorts it. The elements' energies are our DFT code's too, as the chemical potentials are. The structures, the spins, the orbitals that decide which states count and the relaxation that follows a capture are VASP's. So are r²SCAN's own gap and band edges above, and the energy by which the perfect crystal traps a carrier, which therefore compares only roughly with the energies here. Our DFT code holds the 4f electrons of Sm in the core too, with an f projector that was set by agreement with VASP.", "The level (+1/0) isn't settled, since if the localised hole comes out too deep, it comes out too near the valence band. The crossing (+1/−1) doesn't depend on that, and lies 0.68 eV above the valence-band top. At the level (0/−1) the hole is localised on a pair of O that were 2.66 Å apart. Its energy is taken from the orbital that it empties, in the distorted cell with that orbital filled, since r²SCAN would spread it out, and moves with the valence-band top from r²SCAN to HSE06.", "At a charge of −1, it has 8 O at 2.30 to 2.60 Å, where Sm had 8 O at 2.31 to 2.55 Å. At a charge of +1, it has 7 O at 2.32 to 2.50 Å, where Sm had 8 O at 2.31 to 2.55 Å (of which 1 O is now 3.10 Å away), and lies 0.3 Å off the site, and 2 O atoms have moved 1.1 to 1.2 Å off their sites, and two O have formed a bond of 1.43 Å. At a charge of 0 the defect has the localised hole. It is shared by two O, which close from 2.66 to 2.39 Å and hold 62% and 26% of its orbital.", "By these energies the crystal can't form from I₂ and O₂ at 1000 K and 1 bar (−1.06 eV for I and −1.10 eV for O), so the growth that needs the least of those gases is taken, whether or not it is the best. The competing phases have Sm only as trivalent, so a real phase with another valence could raise the defect's least cost.", "At a charge of 0 the defect can capture an electron from the conduction-band bottom, which frees 3.90 eV. The atoms then move, by 4.8 amu^½ Å in mass-weighted distance, and give 1.27 eV to phonons, so the emission peaks at 2.64 eV. Of that relaxation, 0.24 eV is the correction for the cell's size, mostly for the ions' polarisation beyond it. The motion and its forces are only those within the cell. By the forces that set off that motion, the phonons' mean energy is 49 meV, and so the Huang–Rhys factor is 26. That makes the band 0.59 eV wide at half its height in the cold, and 0.68 eV at 300 K. The two states' parabolas cross 1.4 eV up, which is the classical barrier to capture without light. Any error in HSE06's gap passes into these energies. Stiff modes rule the phonons' mean energy, so the Huang–Rhys factor is a lower bound. The electron is taken from its band's edge, though by this method it first traps itself in this crystal, by 1.34 eV, which would lower the zero-phonon line by as much. In our tests in GaN, this method's emission peaks were 0.15 to 0.9 eV too low.", "By this method a hole also traps itself in the perfect crystal, by 0.79 eV, so no more than the rest of its depth binds it to the defect.", "These numbers aren't settled, and are only for information. Counted from the valence-band top, the runs put the level (+1/0) at 0.26 eV.", "With the Fermi level less than 2.13 eV below the conduction-band bottom its energy is below zero, so it would form until it had pushed the Fermi level back.", "The remaining notes are on the crystal's structure and ground state.", "The crystal lies 6 meV per atom above another structure of this formula, one built by analogy with a form of PrI₃O₉, in space group P2_1/c too but with its atoms arranged differently."]}, "run_times": {"this_property": ["Our DFT code, r²SCAN single point (52 atoms, 18 k-points): 10 s on 16 vCPUs (AMD EPYC).", "Our DFT code, HSE06 single point with band energies (52 atoms, 8 k-points, bands at 1 k-point): 6.9 min on 32 vCPUs (Intel Xeon).", "Our DFT code, r²SCAN single point with band energies (52 atoms, 24 k-points, bands at 4 k-points): 12 s on 16 vCPUs (AMD EPYC).", "Our DFT code, r²SCAN DFPT Γ-point phonons, permittivity and Born charges with their ground state (52 atoms, 18 k-points): 83 min on 16 vCPUs (AMD EPYC).", "pydefect, finite-size charge corrections, 19 runs: 2 to 5 s each on 4 vCPUs (AMD EPYC), summing to 54 s.", "Our DFT code, r²SCAN single point, 5 runs (104 atoms, 1 k-point): from 16 s (charged cell) to 58 s (spin-polarised) on 16 vCPUs (Intel Xeon), summing to 2.3 min.", "Our DFT code, r²SCAN single point with band energies (52 atoms, 24 k-points, bands at 12 k-points): 80 s on 16 vCPUs (Intel Xeon).", "Its runs, timed or not, include those on the perfect crystal, and any on an element, but not those behind its hull of competing phases."]}}